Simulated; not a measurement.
{"formula": "Ba2Au2Bi", "space_group": "Immm", "property": "plasma frequency and Fermi velocity", "method": {"name": "r²SCAN+rVV10", "program": "The DFT code and BoltzTraP2 26.3.1", "known_error": "In our tests on 28 metals, its plasma frequencies missed the measured ones by 13% in the median and were mostly too high, most of all in the magnets Fe and FeSn, at 1.7 and 2.6 times the measured."}, "notes": ["BoltzTraP2 interpolated the bands from 231 irreducible k-points. The sums over the Fermi surface are at 300 K, without spin–orbit coupling. The plasma frequency is Drude's, unscreened. All electrons are taken to have one mean free path λ, which isn't calculated. Correlations that make electrons heavier are left out."], "values": {"plasma_frequency_eV": 3.81, "rms_fermi_velocity_1e5_m_per_s": 7.04, "resistivity_times_mean_free_path_1e-16_ohm_m2": 26.0, "lowest_plasma_frequency_eV": 2.0, "highest_plasma_frequency_eV": 4.88, "resistivity_times_mean_free_path_along_best_axis_1e-16_ohm_m2": 17.9, "resistivity_times_mean_free_path_along_worst_axis_1e-16_ohm_m2": 61.4}, "structure": {"cell": {"a": 5.024, "b": 6.791, "c": 9.032}, "sites": [["Ba", "4i", 0, 0, 0.2924], ["Au", "4g", 0, 0.2946, 0], ["Bi", "2b", 0, 0.5, 0.5]], "relaxed_in": "r²SCAN+rVV10", "starting_structure": "a calculated one from the Alexandria database"}, "ground_state": {"method": "r²SCAN+rVV10", "program": "dft", "energy_above_hull_meV_per_atom": 63, "magnetic_order": "none"}, "notes_on_the_results": {"notes": ["The plasma frequency is 4.88 eV along b, 3.96 along a and 2.00 along c, with a root mean square of 3.81. On their own k-mesh, these sums have 0.35 states per eV and atom at the Fermi level.", "The resistivity times λ is 17.9 × 10⁻¹⁶ Ω m² along b, 23.1 along a and 61.4 along c, with a harmonic mean of 26.0."]}, "run_times": {"this_property": ["r²SCAN+rVV10 single point with band energies (5 atoms, 288 k-points, bands at 102 k-points): 14 s on 4 vCPUs (AMD EPYC).", "r²SCAN+rVV10 single point with band energies, 2 runs (5 atoms, 288 k-points): 13 s (bands at 231 k-points) and 13 s (bands at 320 k-points) on 16 vCPUs (AMD EPYC).", "BoltzTraP2, band interpolation and Boltzmann transport, 2 runs (5 atoms, 2 bands): 9 s (102 irreducible k-points) and 9 s (231 irreducible k-points) on 4 vCPUs (AMD EPYC).", "Together these used 9.1 vCPU-minutes."]}}